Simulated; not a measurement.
{"formula": "BiScS2", "space_group": "P2/c", "property": "Bader charges", "method": {"name": "r²SCAN+rVV10, with Bader's analysis of the density", "program": "our DFT code", "known_error": "In our tests on over 100 crystals, our DFT code's and VASP's mean charges of an element differed by 0.01 e in the median, and by about 0.3 e at most, in perchlorates, where our DFT code's match a calculation with all the electrons."}, "notes": ["A Bader charge is not an oxidation state: in a salt it's usually smaller, and in an alloy it also counts how the atoms share the space.", "Our own script averages the atoms' charges, and gives any maximum of the density on a bond between two like atoms of a non-metal or metalloid to those atoms.", "Electrons between the atoms, as in an electride, count as an atom's unless the density has a maximum there.", "The values leave out spin–orbit coupling."], "values": {"mean_charges_e": {"Bi": 0.52, "Sc": 1.86, "S": -1.19}, "mean_basin_volumes_Å3": {"Bi": 33.0, "Sc": 9.8, "S": 27.4}}, "structure": {"cell": {"a": 8.655, "b": 3.657, "c": 6.367, "beta": 104.25}, "sites": [["Bi", "2e", 0, 0.1797, 0.25], ["Sc", "2f", 0.5, 0.7474, 0.25], ["S", "4g", 0.3295, 0.2452, 0.3602]], "relaxed_in": "r²SCAN+rVV10", "starting_structure": "a calculated one from the Alexandria database"}, "ground_state": {"method": "r²SCAN+rVV10", "program": "our DFT code", "energy_above_hull_meV_per_atom": 41, "magnetic_order": "none"}, "notes_on_the_results": {"notes": ["The remaining notes are on the crystal's structure and ground state.", "The crystal's relaxation began in space group P-1 with 8 atoms in the primitive cell, and ended within 0.03 Å of the higher symmetry of space group P2/c."]}, "run_times": {"this_property": ["Our DFT code, r²SCAN+rVV10 single point with Bader charges (8 atoms, 480 k-points): 8 s on 16 vCPUs (AMD EPYC)."]}}